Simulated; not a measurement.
{"material": "amorphous Sb₃₇Ge₆Te₅₇", "nominal_atomic_percent": {"Ge": 6.0, "Sb": 37.0, "Te": 57.0}, "how_its_cells_were_made": "A learned potential (a NEP) cooled 6 melts of about 100 atoms (starting temperature 1200 K) at 2.1 to 6.3 K/ps, under 0.3 GPa, and another, PET-MAD, annealed them. VASP, in r²SCAN+rVV10 without spin, then relaxed each glass's atoms and volume at 0 K. The melts were cooled under a load, which was chosen to bring six trial glasses near their measured densities. So fast a quench leaves more disorder than a real glass has, and the composition may really crystallise or unmix.", "remarks": ["Some of these results are doubtful; see the notes after them."], "cell": "Number 5 of 5. One cell's values scatter about the glass's.", "atoms_in_the_cell": {"Ge": 6, "Sb": 38, "Te": 58}, "structure": {"method": "A learned potential's quench, last relaxed in r²SCAN+rVV10 by our DFT code.", "cubic_cell_side_angstrom": 15.285, "positions_angstrom": {"Ge": [[8.38, 5.33, 1.19], [5.9, 9.21, 1.4], [10.11, 11.8, 13.43], [5.27, 12.55, 8.93], [8.74, 0.54, 4.87], [7.32, 5.22, 9.03]], "Sb": [[11.0, 5.28, 12.85], [10.02, 7.65, 7.37], [14.68, 15.12, 8.53], [11.61, 9.84, 10.42], [14.62, 3.47, 13.07], [14.49, 2.05, 6.53], [5.71, 12.62, 4.97], [10.03, 4.26, 4.76], [1.59, 3.78, 9.31], [6.1, 1.22, 8.65], [9.77, 12.03, 5.77], [12.26, 3.55, 1.23], [4.26, 2.39, 12.61], [4.88, 6.28, 14.0], [7.73, 14.5, 11.73], [6.41, 8.76, 9.45], [14.57, 11.22, 5.61], [14.53, 12.62, 2.96], [4.88, 1.59, 4.73], [6.59, 2.06, 0.77], [0.9, 10.53, 1.67], [4.05, 5.35, 5.38], [13.92, 10.96, 8.66], [10.47, 15.24, 8.7], [0.08, 6.94, 6.19], [8.78, 12.64, 0.31], [12.82, 14.33, 12.23], [3.76, 0.19, 7.1], [11.38, 7.67, 3.14], [3.57, 4.8, 0.85], [0.45, 7.02, 14.19], [2.47, 7.13, 2.24], [2.54, 9.54, 8.19], [0.34, 11.73, 14.4], [4.72, 13.17, 0.91], [12.65, 14.96, 4.65], [3.63, 10.56, 12.11], [11.95, 9.12, 14.77]], "Te": [[14.74, 12.75, 10.89], [14.23, 4.27, 8.29], [1.38, 1.13, 10.34], [12.73, 1.17, 10.17], [6.43, 11.27, 14.81], [6.5, 15.1, 3.18], [5.13, 3.72, 9.55], [8.77, 1.57, 10.58], [12.45, 12.12, 14.53], [2.68, 12.06, 9.8], [10.08, 9.81, 1.51], [2.79, 13.16, 14.1], [3.75, 8.12, 10.5], [12.63, 0.63, 1.55], [14.99, 4.14, 0.49], [9.6, 4.22, 8.5], [13.52, 6.57, 12.33], [0.63, 9.53, 12.61], [11.25, 1.66, 6.35], [9.51, 2.41, 2.71], [8.08, 13.93, 7.11], [4.95, 15.24, 11.23], [1.4, 5.07, 4.08], [11.84, 9.03, 5.58], [7.11, 2.67, 6.11], [9.59, 9.35, 12.74], [1.35, 13.01, 6.48], [4.6, 7.77, 3.99], [10.38, 13.71, 3.54], [5.43, 10.56, 7.07], [7.72, 11.06, 3.86], [7.51, 6.71, 11.17], [9.39, 10.17, 8.65], [6.5, 6.76, 7.08], [7.27, 7.38, 15.08], [5.81, 4.38, 2.46], [1.9, 5.09, 12.56], [15.19, 15.22, 0.78], [8.34, 15.23, 14.39], [12.69, 4.9, 3.95], [1.17, 14.4, 3.97], [8.69, 6.67, 3.55], [2.56, 6.49, 7.52], [2.19, 2.53, 6.68], [4.04, 1.18, 15.22], [3.86, 11.47, 3.02], [0.32, 0.74, 13.28], [10.49, 13.02, 11.06], [1.29, 9.29, 5.06], [6.67, 3.64, 13.46], [11.78, 7.14, 9.48], [15.28, 8.38, 9.05], [6.39, 11.24, 11.09], [11.68, 2.67, 13.63], [12.4, 13.32, 7.17], [14.17, 8.57, 1.5], [10.98, 6.3, 0.18], [3.69, 8.84, 15.07]]}}, "density": {"method": "The volume that VASP's r²SCAN+rVV10 gave after the learned potential's quench.", "known_error": "It was about 4% under the measured density in 32 chalcogenide glasses and films.", "g_per_cm3": 5.8}, "thermal_conductivity": {"method": "Calculated by the harmonic theory of Allen and Feldman, in r²SCAN+rVV10 without spin, by our plane-wave PAW DFT code. That relaxed the cell's atoms again at its volume, to 0.003 eV/Å, and found its force constants by perturbation theory, at 300 eV and Γ. They were interpolated to 4×4×4 wavevectors, with the long-ranged forces of the Born charges. A mode's diffusivity sums its couplings to the others by the heat flux, and we gave that sum's delta function a Gaussian's standard deviation of 0.26 meV, which is four spacings of the lower half of the modes. The modes have Bose–Einstein statistics, and the structure is frozen at every temperature. Anharmonicity, the long free paths of sound waves, any electrons' heat and a film's interfaces are left out.", "known_error": "It usually reads low, and it failed its check on changes. For about 35 chalcogenide glasses and films at room temperature, it gave a median of about 0.75 of the measured value, and 0.6 to 1.15 for eight in ten. Most bulk selenides read about 0.7, as did Ge₂Sb₂Te₅, the best-measured film, while one laboratory's films and two Te-rich glasses mostly read high. It followed the changes among bulk Ge–Ga–Se glasses, but among like tellurides it did worse than assuming none. Other temperatures are unchecked, and many such glasses soften or crystallise below 600 K.", "cautions": ["Some of these results are doubtful; see the notes after them."], "at_300_k_w_per_m_k": 0.174, "along_x_y_and_z_at_300_k_w_per_m_k": [0.159, 0.185, 0.176], "by_temperature_w_per_m_k": {"100 K": 0.162, "150 K": 0.169, "200 K": 0.172, "250 K": 0.173, "300 K": 0.174, "400 K": 0.174, "500 K": 0.175, "600 K": 0.175}, "notes_on_the_results": {"cautions": ["In this cell, some interpolated modes away from Γ are imaginary, and are left out."]}}, "dielectric_response": {"method": "Perturbation theory in r²SCAN+rVV10 by our DFT code, on one shifted k-point, with the ions' part from the harmonic modes at Γ. One soft mode can dominate that part in a cell.", "known_error": "These weren't checked against measurements, and defect levels in a quenched cell's gap can inflate them. In 99 chalcogenide cells the electronic constant was a median 6% above that of a method in VASP, and the static one 9%. In this cell, the program warned that the k-points may be too few for this response.", "electronic_dielectric_constant": 23.2, "static_dielectric_constant": 82.0, "mean_born_charges_e": {"Ge": 2.82, "Sb": 3.26, "Te": -2.43}}, "notes_on_the_results": {"remarks": ["5 of the 6 melts showed Bragg peaks at first, and ended amorphous only when cooled again, faster.", "1 of the 6 melts ended with crystallites or stacked layers, and is left out."]}, "run_times": ["r²SCAN+rVV10 relaxation, perturbation theory with a field and Allen–Feldman sums in our DFT code (102 atoms): 3,545 s on 16 vCPUs (AMD EPYC)."]}